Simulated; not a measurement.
{"formula": "RuIrO4", "space_group": "I4_1md", "property": "vacancy", "of": {"defect": "Ir vacancy", "charge": 0}, "method": {"name": "r²SCAN supercell, relaxed in a fixed cell", "program": "dft", "known_error": "In 25 pure metals the vacancy's energy was 0.3 eV from the measured one on average and up to 1.1 eV off; no alloy or metallic compound was checked, and of magnetic compounds only two oxides, whose O vacancies were 0.3 and 0.9 eV too high."}, "notes": ["It is in an antiferromagnetic supercell of 96 atoms that repeats every 11.0 Å.", "In the compound the chemical potential of Ir is at most its element's, and wherever it is lower, the vacancy costs less by as much.", "The values leave out spin–orbit coupling.", "The remaining notes are on the crystal's structure and ground state.", "Without a U, r²SCAN can turn an insulating oxide or halide with moments into a metal.", "The magnetic orders were compared without spin–orbit coupling, which is strong on Ru, and can change which is lowest.", "r²SCAN can give a metal moments that are too large, or that the real one lacks, and can choose the wrong order."], "structure": {"cell": {"a": 6.344, "c": 6.286}, "sites": [["Ru", "4a", 0, 0, 0], ["Ir", "4a", 0, 0, 0.4986], ["O", "8b", 0, 0.1926, 0.7502], ["O", "8b", 0, 0.1926, 0.2484]], "relaxed_in": "r²SCAN", "starting_structure": "a calculated one from the Open Quantum Materials Database"}, "values": {"formation_energy_with_its_atom_put_in_its_element_eV": 3.76, "the_same_with_no_atom_moved_eV": 5.62, "element_as": "fcc Ir (space group Fm-3m)", "change_of_net_moment_muB": 0.1}, "ground_state": {"method": "r²SCAN", "program": "dft", "energy_above_hull_meV_per_atom": 0, "magnetic_order": "antiferromagnetic"}, "notes_on_the_results": {"notes": ["Relaxing moves the nearest atoms: 6 O by 0.08 to 0.22 Å outwards.", "A learned potential (PET-OMat) gave DFT its first guess, and found no other low minimum by pushing the atoms around this vacancy.", "The remaining notes are on the crystal's structure and ground state.", "Spin–orbit coupling takes the ground state's density of states at the Fermi level from 0.23 to 0.28 per eV per atom."]}, "run_times": {"this_property": ["The learned potential PET-OMat, relaxations of a supercell with a vacancy (95 atoms, 1 defect position): 70 s on 16 vCPUs (AMD EPYC).", "r²SCAN relaxation in a fixed cell, 2 runs (3×3×3 k-mesh, spin-polarised): 2.4 min (96 atoms, 5 steps) and 4.9 min (95 atoms, 8 steps) on 16 vCPUs (AMD EPYC).", "r²SCAN single point, 3 runs (spin-polarised): from 35 s (12 atoms, 1,536 k-points) to 9.1 min (95 atoms, 192 k-points) on 16 vCPUs (AMD EPYC), summing to 12 min.", "r²SCAN single point (12 atoms, 6×6×6 k-mesh, spin-polarised): 29 s on 4 vCPUs (AMD EPYC).", "Together these used 5.5 vCPU-hours.", "Its runs, timed or not, include those on the perfect crystal, but not any shared ones behind its element's energy."]}}